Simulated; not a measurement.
{"formula": "AgGaS2", "space_group": "Pna2_1", "property": "quasiparticle band gap", "method": {"name": "G₀W₀ from r²SCAN with the DFT code's correction for the incomplete basis, without phonons or spin–orbit coupling, but for the values that name the coupling", "program": "The DFT code, with the basis correction from", "known_error": "In our tests on 29 compounds of Ag, G₀W₀ from r²SCAN with the basis correction and the self-energy's diagonal alone missed 16 measured band gaps by 0.2 eV on average (by 7% in the median) and by 0.4 at worst, and was too wide in 4 and too narrow in 12. It lay from 0.27 eV below to 0.70 eV above the 13 measured optical gaps, which excitons can lower, and differed from them by 9% in the median. Spin–orbit coupling was included in those tests."}, "notes": ["For the gap with spin–orbit coupling, each band edge is moved as the coupling moves it in r²SCAN.", "Excitons absorb light below this gap: by some tens of meV in a covalent semiconductor, by up to several tenths of an eV in an oxide, and by 1 to 4 eV where molecular ions or separate groups, such as NO₂⁻ or VO₄³⁻, hold them."], "structure": {"cell": {"a": 6.631, "b": 8.043, "c": 6.478}, "sites": [["Ag", "4a", 0.0856, 0.1263, 0], ["Ga", "4a", 0.0689, 0.6261, 0.008], ["S", "4a", 0.0589, 0.6083, 0.6545], ["S", "4a", 0.1001, 0.1404, 0.6097]], "relaxed_in": "r²SCAN", "starting_structure": "a guess, made by putting other elements into another crystal's structure, and relaxing or resizing it with learned potentials"}, "values": {"band_gap_eV": 2.73, "gap_type": "direct", "valence_top_at": "Γ", "conduction_bottom_at": "Γ", "least_direct_gap_eV": 2.73, "numerical_error_eV": 0.25, "quasiparticle_weight_at_valence_top": 0.77, "quasiparticle_weight_at_conduction_bottom": 0.8, "gap_between_the_same_states_in_r²SCAN_eV": 1.71, "gap_between_the_same_states_with_bare_exchange_eV": 8.9, "band_gap_with_spin_orbit_eV": 2.72, "least_direct_gap_with_spin_orbit_eV": 2.72}, "measured": ["Measured on AgGaS2 (Pna21): band gap 2.7 eV (nanostructure, 295 K, optical absorption)."], "ground_state": {"method": "r²SCAN", "program": "dft", "energy_above_hull_meV_per_atom": 0, "band_gap_eV": 1.71, "magnetic_order": "none"}, "notes_on_the_results": {"notes": ["On 16 k-points, with the screening and the empty bands cut off at 100 eV, G₀W₀'s gap is an unconverged 2.37 eV between the final edge states. Extrapolating the mesh, from 8 and 16 points, changes that by +0.05 eV. The DFT code's own correction for the incomplete basis, taken from two further runs on that finer mesh, one without it and one with it and with the program's own choice of bands and screening cutoff, changes it by +0.32 eV. The numerical error is about ±0.25 eV, mostly from the basis. The basis's share of that error isn't measured for this crystal, but is taken as 40% of the correction, and at least 0.25 eV.", "The compact d levels of Ag converge very slowly with the basis in GW, so where they form a band edge, the gap rests on the DFT code's correction for that basis, and may be off by a few tenths of an eV.", "Spin–orbit coupling changes r²SCAN's gap by under 0.02 eV.", "As is usual, this G₀W₀ takes only the self-energy's diagonal, and linearises the quasiparticle equation. The weights Z are from the runs without the basis correction.", "The DFT code gives the quasiparticle levels and their correction for the basis, and our own scripts extrapolate them in k-points and interpolate them onto a denser mesh of k-points."]}, "run_times": {"this_property": ["G₀W₀@r²SCAN quasiparticle energies with their ground state (16 atoms, 8 k-points, 872 bands, 100 eV screening cutoff): 1.9 min on 4 vCPUs (Intel Xeon).", "G₀W₀@r²SCAN quasiparticle energies with their ground state (16 atoms, 16 k-points, 872 bands, 100 eV screening cutoff): 21 s on 16 vCPUs (AMD EPYC).", "r²SCAN single point with band energies, 2 runs (16 atoms, 36 k-points): 17 s (bands at 1 k-point) and 20 s (bands at 2 k-points) on 4 vCPUs (Intel Xeon).", "G₀W₀@r²SCAN quasiparticle energies without the basis correction, with their ground state (16 atoms, 16 k-points, 872 bands, 100 eV screening cutoff): 5.0 min on 4 vCPUs (Intel Xeon).", "G₀W₀@r²SCAN quasiparticle energies with the basis correction, with their ground state (16 atoms, 16 k-points, 526 bands, 101 eV screening cutoff): 4.0 min on 4 vCPUs (Intel Xeon).", "r²SCAN+SOC single point with band energies (16 atoms, 36 k-points, with a search for the band edges over many further k-points): 13 s on 16 vCPUs (AMD EPYC).", "Together these used 55 vCPU-minutes."]}}